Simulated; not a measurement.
{"formula": "Bi2NiSnO6", "space_group": "P2_1/c", "property": "magnetic ground state among collinear orders", "method": {"name": "r²SCAN+U (U = 2.4 eV on Ni)", "program": "dft", "known_error": "On oxides and halides with a U in our tests, it told rightly whether a magnet has a net moment or is an antiferromagnet in 158 of 184, missed measured ordered moments by 0.3 μB on average, and gave an order to 10 of 11 that really have none. Its competing phases and elements may have used one too. Put on one zero, their energies agreed within 0.13 meV per atom in nine of ten, but about one magnetic run in fifty ended in another state."}, "notes": ["The moments are spins alone, and a site's is that within a sphere whose radius is about 0.4 of its atom's shortest bond.", "A label such as O2 counts that element's sites, in the structure's order.", "The values with spin–orbit coupling rest on a further run, with no atom moved and the spins started along c. All the others leave it out.", "In our tests on oxides of divalent Mn or Ni, the gap in r²SCAN with a U was mostly too narrow, by up to 1.8 eV.", "With spin–orbit coupling a gap in r²SCAN+U is usually too narrow, so it needn't be nearer the real one than the gap without."], "caution": "Some of these results are doubtful; see the notes after them.", "structure": {"cell": {"a": 5.491, "b": 5.839, "c": 9.589, "beta": 124.41}, "sites": [["Bi", "4e", 0.2409, 0.0483, 0.7507], ["Ni", "2a", 0, 0, 0], ["Sn", "2d", 0.5, 0, 0.5], ["O", "4e", 0.1365, 0.1863, 0.4514], ["O", "4e", 0.2707, 0.6953, 0.4495], ["O", "4e", 0.3621, 0.0346, 0.25]], "relaxed_in": "r²SCAN+U (U = 2.4 eV on Ni)", "starting_structure": "a calculated one from the Alexandria database"}, "values": {"magnetic_order": "antiferromagnetic", "kind_of_order_is_decided_in_this_method": true, "net_moment_μB_per_formula_unit": 0.0, "site_moments_μB": {"Ni": [1.71, -1.71], "O2": [0.03, -0.03]}, "with_spin_orbit": {"sizes_of_spin_moments_μB": {"Ni": 1.71}}, "without_it_on_the_same_k_points": {"sizes_of_spin_moments_μB": {"Ni": 1.71}}, "list_of_orders": [{"order": "the ground state's order (spins opposed in none of the Ni–Ni pairs at 5.49 Å, all at 5.61 Å and none at 5.84 Å)", "energy_meV_per_magnetic_atom": -3.8}, {"order": "spins opposed in all of the Ni–Ni pairs at 5.49 Å, half at 5.61 Å and all at 5.84 Å", "energy_meV_per_magnetic_atom": -3.7}, {"order": "spins opposed in none of the Ni–Ni pairs at 5.49 Å, half at 5.61 Å and all at 5.84 Å", "energy_meV_per_magnetic_atom": -2.8}, {"order": "spins opposed in all of the Ni–Ni pairs at 5.49 Å, all at 5.61 Å and none at 5.84 Å", "energy_meV_per_magnetic_atom": -2.5}, {"order": "parallel spins", "energy_meV_per_magnetic_atom": 0}]}, "ground_state": {"method": "r²SCAN+U", "program": "dft", "energy_above_hull_meV_per_atom": 61}, "notes_on_the_results": {"notes": ["By their coarse meshes of k-points, the list's energies can be several meV off.", "Spins are parallel out to 5.49 Å, and opposed in all of the Ni–Ni pairs at 5.61 Å and in all at 5.65 Å. The spins form alternating (001) layers, 4.0 Å apart.", "This is the lowest state found from nine collinear starts. The list's distances and energies, per Ni, are from rougher runs with fewer k-points, on the structure relaxed from parallel spins. With the full k-points, and relaxed only where that promised a gain, this state lies 3.7 meV per Ni below parallel spins. Relaxing this order promised next to no gain, so its structure is the one to which the parallel start relaxed. The list leaves out further states, from −2.5 up."]}}